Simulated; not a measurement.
{"formula": "Ni2AuZn4", "space_group": "I4/mmm", "property": "Bader charges", "method": {"name": "r²SCAN, with Bader's analysis of the density", "program": "our DFT code", "known_error": "In our tests on over 100 crystals, our DFT code's and VASP's mean charges of an element differed by 0.01 e in the median, and by about 0.3 e at most, in perchlorates, where our DFT code's match a calculation with all the electrons."}, "notes": ["A Bader charge is not an oxidation state: in a salt it's usually smaller, and in an alloy it also counts how the atoms share the space.", "Our own script averages the atoms' charges, and gives any maximum of the density on a bond between two like atoms of a non-metal or metalloid to those atoms.", "Electrons between the atoms, as in an electride, count as an atom's unless the density has a maximum there.", "The values leave out spin–orbit coupling."], "values": {"mean_charges_e": {"Ni": -0.29, "Au": -0.74, "Zn": 0.33}, "mean_basin_volumes_Å3": {"Ni": 13.7, "Au": 19.9, "Zn": 13.2}}, "structure": {"cell": {"a": 6.046, "c": 5.474}, "sites": [["Ni", "4c", 0, 0.5, 0], ["Au", "2a", 0, 0, 0], ["Zn", "8f", 0.25, 0.25, 0.25]], "relaxed_in": "r²SCAN", "starting_structure": "a calculated one from the Alexandria database"}, "ground_state": {"method": "r²SCAN", "program": "our DFT code", "energy_above_hull_meV_per_atom": 107, "magnetic_order": "none"}, "run_times": {"this_property": ["Our DFT code, r²SCAN single point with Bader charges (7 atoms, 864 k-points): 29 s on 4 vCPUs (Intel Xeon)."]}}